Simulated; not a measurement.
{"title": "Si₂H₆(g) → SiH₃* + SiH₃*, at two bonded surface atoms (bare In and bare Sb) on InSb(110)", "sort": "dissociative adsorption", "process": "epitaxy on InSb from the vapour, or its doping, pretreatment or contamination", "equation": "Si₂H₆(g) → SiH₃* + SiH₃*", "surface": "InSb(110): unreconstructed, and the face of cleavage rather than the usual one of growth. It is clean. The site is two bonded surface atoms (In and Sb), which are bare. In the equation, * marks a group on the surface.", "molecules": ["disilane"], "series": [{"series": "dissociative adsorption, as the crystal changes (reaction: Si₂H₆(g) → SiH₃* + SiH₃*; face: (110); cover of the other sites: none; site: two bonded surface atoms)", "what_changes": "the crystal", "here": "InSb, at two bonded surface atoms (bare In and bare Sb)"}, {"series": "dissociative adsorption, as the reaction changes (crystal: InSb; face: (110); cover of the other sites: none; at two bonded surface atoms (bare In and bare Sb))", "what_changes": "the reaction", "here": "Si₂H₆(g) → SiH₃* + SiH₃*"}], "method": {"slab": "The slab has 5 atomic layers, and was built at the bulk's r²SCAN+rVV10 lattice constants. Its lowest layer is held, as is the underside's ending of H. The top's reconstruction and cover were chosen, and weren't tested against others. For this record DFT relaxed all but the 24 held atoms of the slab's 72 (In₃₀Sb₃₀H₁₂), in a periodic cell of 13.83 by 13.04 Å at 90° (1.80 nm²) that is 27.5 Å high.", "dft": "Plane-wave PAW DFT in our DFT code, with a cutoff of 510 eV (around which the plane waves fade out), a 2×2 mesh of k-points shifted from Γ by 0.5 and 0.5 of a step, Gaussian smearing of 0.02 eV and a dipole correction. Each gas is one molecule in a box, at the same cutoff. Structures were converged on r²SCAN+rVV10's own forces, to 0.03 eV/Å unless a doubt says otherwise, by our optimiser, in which a learned potential only chooses the next point. Each energy is then a single point with a search for lower electronic states, magnetic ones included. The values in HSE06-D3(BJ), rev-vdW-DF2, RPBE and ωB97M-V are such single points on r²SCAN+rVV10's structures, and not those methods' own minima or saddles. RPBE has no dispersion term, so can put a state that dispersion binds, as it does a large adsorbed molecule, far too high.", "search": "Paths were searched with the potential PET-MAD (PET-MAD-S 1.6, learned from r²SCAN without spin), with D3(BJ) added. From 2 choices of reacting atoms it relaxed 102 poses with the bonds half made, tried to climb from 17 of them to saddles, and drove the bonds from 10 other starts, and found 26 paths, repeats included. The choices were of these sorts: SiH₃ goes to the In atom and SiH₃ to the Sb atom; SiH₃ goes to the Sb atom and SiH₃ to the In atom. 4 of the lowest paths were then tried in DFT. The record gives one that runs downhill from the gas if there is one, and otherwise the lowest, preferring those without side reactions. Each saddle has a negative curvature in DFT, and was followed down on both sides. A lower path, or another reaction altogether, may exist. Any barrier between the gas and the path's start wasn't searched for in DFT.", "zero_point_terms": "They are harmonic, from the vibrations of 14 atoms at and around the reacting bonds, with all the others held. Each is for r²SCAN+rVV10's own states, and needn't suit a method whose value is between others.", "warnings": "The optimiser's points go through the program's interface for dynamics, which can warn of a trajectory's energy whenever the search jumps to an unrelated structure. A real change of electronic state at a given structure shows against its single point, and is then listed as a doubt."}, "known_errors": ["This sort of step missed our check against measurements. Against 3 measured activation energies of hydrides' and HCl's sticking on Si(001) and Ge(001), with zero-point terms added and the lowest of our mechanisms for each, r²SCAN+rVV10 was off by 0.33 eV on average (98% of their mean size), and too low in each. On the same structures the error was 0.26 eV (77%) in HSE06-D3(BJ), 0.21 eV (62%) in rev-vdW-DF2, 0.19 eV (57%) in RPBE. An apparent activation energy of sticking is only a rough measure of the saddle's energy from the gas.", "In 94 random steps of this kind, a second search with two to four times the tries found a path more than 0.1 eV lower, or one with no barrier, in 6, where barriers averaged 1.0 eV. Six slower ones hadn't ended, and neither search can find a mechanism that wasn't among its routes.", "On our structures, mostly of non-metals, VASP's single points repeated 133 of r²SCAN+rVV10's barriers to 0.008 eV on average (1% of their mean size), and 159 reaction energies to 0.012 eV (1%). A finer k-mesh moved such values by under 0.01 eV on average (under 1%), and by 0.17 eV at most.", "Energies are electronic ones, extrapolated to no smearing, with no zero-point, thermal or entropy terms and no spin–orbit coupling. They hold for this slab and coverage, and the slab's size wasn't varied for this case."], "reacting_bonds": {"site_and_mechanism": "SiH₃ goes to the In atom and SiH₃ to the Sb atom", "bonds_to_form": ["Si73–In8", "Si74–Sb4"], "bonds_to_break": ["Si73–Si74"]}, "outcome": "One saddle was found on the path.", "values": [{"quantity": "barrier", "definition": "The energy of the saddle less that of the adsorbed complex. The path itself starts 0.19 eV above the latter, and no barrier between those two was calculated.", "eV": {"r²SCAN+rVV10": 1.64, "HSE06-D3(BJ)": 1.64, "rev-vdW-DF2": 1.58, "RPBE": 1.47, "ωB97M-V": 1.89}, "agreement": "The slab's 4 methods with dispersion span 0.31 eV, or 19% of r²SCAN+rVV10's value.", "zero_point_term_to_add_eV": {"r²SCAN+rVV10": -0.05}}, {"quantity": "saddle's energy from the gas", "definition": "The energy of the saddle less that of the reactants apart. It's negative where the saddle lies below the gas's level.", "eV": {"r²SCAN+rVV10": 1.12, "HSE06-D3(BJ)": 0.9, "rev-vdW-DF2": 1.13, "RPBE": 1.68, "ωB97M-V": 1.28}, "agreement": "The slab's 4 methods with dispersion agree on the sign, and span 0.38 eV, or 34% of r²SCAN+rVV10's value. RPBE, without dispersion, has the same sign as r²SCAN+rVV10.", "zero_point_term_to_add_eV": {"r²SCAN+rVV10": -0.03}}, {"quantity": "reverse barrier", "definition": "The energy of the saddle less that of the path's end.", "eV": {"r²SCAN+rVV10": 1.77, "HSE06-D3(BJ)": 1.86, "rev-vdW-DF2": 1.68, "RPBE": 1.6, "ωB97M-V": 2.11}, "agreement": "The slab's 4 methods with dispersion span 0.43 eV, or 24% of r²SCAN+rVV10's value.", "zero_point_term_to_add_eV": {"r²SCAN+rVV10": -0.03}}, {"quantity": "largest rise", "definition": "Each method's own largest rise from one state to a later one, between the reactants and the products, among the states that it calculated. In r²SCAN+rVV10 it's from the adsorbed complex to the saddle.", "eV": {"r²SCAN+rVV10": 1.64, "HSE06-D3(BJ)": 1.64, "rev-vdW-DF2": 1.58, "RPBE": 1.68, "ωB97M-V": 1.89}, "agreement": "The slab's 4 methods with dispersion span 0.31 eV, or 19% of r²SCAN+rVV10's value.", "zero_point_term_to_add_eV": {"r²SCAN+rVV10": -0.05}}, {"quantity": "adsorption energy", "definition": "The energy of the adsorbed complex less that of the reactants apart. It's negative where the gas binds, before it reacts. Only places near the reacting sites were searched.", "eV": {"r²SCAN+rVV10": -0.52, "HSE06-D3(BJ)": -0.73, "rev-vdW-DF2": -0.45, "RPBE": 0.21, "ωB97M-V": -0.61}, "agreement": "The slab's 4 methods with dispersion agree on the sign, and span 0.28 eV, or 54% of r²SCAN+rVV10's value. RPBE, without dispersion, has the opposite sign to r²SCAN+rVV10.", "zero_point_term_to_add_eV": {"r²SCAN+rVV10": 0.02}}, {"quantity": "reaction energy", "definition": "The energy of the path's end less that of the reactants apart. It's negative where the step releases energy. The product is the minimum in which this path ends, and may not be the lowest.", "eV": {"r²SCAN+rVV10": -0.66, "HSE06-D3(BJ)": -0.96, "rev-vdW-DF2": -0.55, "RPBE": 0.08, "ωB97M-V": -0.82}, "agreement": "The slab's 4 methods with dispersion agree on the sign, and span 0.41 eV, or 62% of r²SCAN+rVV10's value. RPBE, without dispersion, has the opposite sign to r²SCAN+rVV10.", "zero_point_term_to_add_eV": {"r²SCAN+rVV10": 0.0}}], "rate_constants": {"about": "log₁₀ of rates in s⁻¹ over one saddle at one site, by harmonic transition-state theory. Each takes its method's energies, and r²SCAN+rVV10's quantum vibrations of the atoms that the zero-point terms cover, with those under 50 cm⁻¹ raised to that. The spread is that of the methods with dispersion. It isn't the whole error, since tunnelling, other paths, anharmonic motion and the other atoms' entropy are left out. None is given where a barrier is too low for the theory, or from a molecule that the method binds by under 3kT. They haven't been checked against measurements, and aren't rates of growth or etching.", "tables": [{"of": "From the gas over the saddle. It's for a free site and an ideal gas at 1 Torr, and holds while adsorbed molecules mostly desorb again. None is given where they would mostly fill the site.", "rates": [{"celsius": 300, "log10_per_second": {"r²SCAN+rVV10": -7.8, "HSE06-D3(BJ)": -6.0, "rev-vdW-DF2": -8.0, "RPBE": -12.8, "ωB97M-V": -9.3}, "spread_in_decades": 3.3}, {"celsius": 400, "log10_per_second": {"r²SCAN+rVV10": -6.3, "HSE06-D3(BJ)": -4.7, "rev-vdW-DF2": -6.4, "RPBE": -10.5, "ωB97M-V": -7.5}, "spread_in_decades": 2.8}, {"celsius": 500, "log10_per_second": {"r²SCAN+rVV10": -5.1, "HSE06-D3(BJ)": -3.8, "rev-vdW-DF2": -5.2, "RPBE": -8.8, "ωB97M-V": -6.2}, "spread_in_decades": 2.4}]}, {"of": "From the adsorbed complex over the saddle. The molecule can desorb instead, so this doesn't rank gases by how readily they react.", "rates": [{"celsius": 300, "log10_per_second": {"r²SCAN+rVV10": -1.6, "HSE06-D3(BJ)": -1.6, "rev-vdW-DF2": -1.0, "RPBE": null, "ωB97M-V": -3.8}, "spread_in_decades": 2.8}, {"celsius": 400, "log10_per_second": {"r²SCAN+rVV10": 0.5, "HSE06-D3(BJ)": 0.5, "rev-vdW-DF2": 1.0, "RPBE": null, "ωB97M-V": -1.4}, "spread_in_decades": 2.4}, {"celsius": 500, "log10_per_second": {"r²SCAN+rVV10": 2.1, "HSE06-D3(BJ)": 2.1, "rev-vdW-DF2": 2.5, "RPBE": null, "ωB97M-V": 0.4}, "spread_in_decades": 2.1}]}, {"of": "Backwards from the path's end over the saddle.", "rates": [{"celsius": 300, "log10_per_second": {"r²SCAN+rVV10": -3.4, "HSE06-D3(BJ)": -4.2, "rev-vdW-DF2": -2.6, "RPBE": -1.9, "ωB97M-V": -6.3}, "spread_in_decades": 3.7}, {"celsius": 400, "log10_per_second": {"r²SCAN+rVV10": -1.1, "HSE06-D3(BJ)": -1.8, "rev-vdW-DF2": -0.4, "RPBE": 0.1, "ωB97M-V": -3.6}, "spread_in_decades": 3.2}, {"celsius": 500, "log10_per_second": {"r²SCAN+rVV10": 0.6, "HSE06-D3(BJ)": 0.0, "rev-vdW-DF2": 1.2, "RPBE": 1.7, "ωB97M-V": -1.6}, "spread_in_decades": 2.8}]}]}, "states": {"about": "All of these are r²SCAN+rVV10's, unless a key names another method. An atom's number is its place in the cell, and a bonded neighbour is any atom within about 1.3 times the sum of the covalent radii, which at a saddle can be a mere contact. Energies count from the surface before the step, with any arriving gas far away. An imaginary wavenumber is from DFT's curvature along a direction that the optimiser's model gave, so its size is a lower limit. Stiff vibrations are the harmonic ones above 1300 cm⁻¹, of the atoms around the reacting bonds alone. Bader's charges are left out where their basins were doubtful, and on a slab with covalent bonds between like atoms, where their signs can mislead. Löwdin's are on another scale, and are too positive by the electrons that their orbitals miss, as their mean shows. A slab's gap and edges are those of the whole thin slab at its k-points, surface states and underside included, so they aren't the material's own. Those points omit Γ, so they can overstate even the slab's gap, and serve only to compare states. Where a molecule has no bound empty level, its LUMO is a state of its box. The dipole is the whole cell's, and is positive where its positive end is on top.", "in_order": [{"state": "the surface before the step", "is": "a minimum", "bonded_neighbours_Å": {"Sb4": "In7 2.81, In8 2.81, In16 2.84", "In8": "Sb20 2.80, Sb5 2.81, Sb4 2.81"}, "bader_charges_e": {"Sb4": -0.42, "In8": 0.47}, "loewdin_charges_e": {"Sb4": -0.08, "In8": 0.18, "mean of all atoms": 0.02}, "gap_eV": {"r²SCAN+rVV10": 1.45, "HSE06-D3(BJ)": 1.76}, "band_edges_from_the_vacuum_eV": {"r²SCAN+rVV10": {"highest_filled": -5.04, "lowest_empty": -3.59}, "HSE06-D3(BJ)": {"highest_filled": -5.16, "lowest_empty": -3.4}}, "dipole_e_Å": 0.25}, {"state": "the arriving gas", "is": "a molecule of Si₂H₆", "lengths_Å": {"Si73–Si74": 2.34}, "stiff_vibrations_per_cm": [2209, 2214, 2215, 2216, 2224, 2225], "bonded_neighbours_Å": {"Si73": "H78 1.48, H79 1.48, H80 1.48, Si74 2.34", "Si74": "H77 1.48, H76 1.48, H75 1.48, Si73 2.34"}, "loewdin_charges_e": {"Si73": 0.4, "Si74": 0.4, "mean of all atoms": 0.05}, "homo_lumo_gap_eV": {"r²SCAN+rVV10": 7.19, "HSE06-D3(BJ)": 7.45}}, {"state": "the adsorbed complex", "is": "a minimum off the path, the lowest that was found with the gas whole, which may lie at another site", "energy_eV": -0.52, "lengths_Å": {"Si73–Si74": 2.35, "H77–In7": 2.51, "H80–In8": 2.54}, "stiff_vibrations_per_cm": [2106, 2120, 2200, 2207, 2217, 2223], "bonded_neighbours_Å": {"In7": "Sb19 2.80, Sb4 2.82, Sb6 2.82", "In8": "Sb20 2.80, Sb4 2.82, Sb5 2.82", "Si73": "H78 1.48, H79 1.49, H80 1.50, Si74 2.35", "Si74": "H76 1.48, H75 1.49, H77 1.50, Si73 2.35", "H77": "Si74 1.50", "H80": "Si73 1.50"}, "bader_charges_e": {"In7": 0.51, "In8": 0.51, "Si73": 2.04, "Si74": 2.03, "H77": -0.7, "H80": -0.7, "sum over the atoms from the gas": -0.06}, "loewdin_charges_e": {"In7": 0.17, "In8": 0.17, "Si73": 0.4, "Si74": 0.4, "H77": -0.09, "H80": -0.09, "mean of all atoms": 0.03}, "gap_eV": {"r²SCAN+rVV10": 1.47, "HSE06-D3(BJ)": 1.79}, "dipole_e_Å": 0.39}, {"state": "the path's start", "is": "a minimum", "energy_eV": -0.33, "lengths_Å": {"Si73–In8": 3.65, "Si74–Sb4": 4.13, "Si73–Si74": 2.34}}, {"state": "the saddle", "is": "a saddle", "energy_eV": 1.12, "lengths_Å": {"Si73–In8": 2.82, "Si74–Sb4": 2.73, "Si73–Si74": 2.68}, "angles_deg": {"Si74–Si73–In8": 87, "Si73–Si74–Sb4": 82}, "imaginary_wavenumber_per_cm": 313, "stiff_vibrations_per_cm": [1843, 2070, 2108, 2170, 2193, 2197], "bonded_neighbours_Å": {"Sb4": "Si74 2.73, In7 2.81, In8 2.83, In16 2.84", "In8": "Sb20 2.79, Sb5 2.80, Sb4 2.83, Si73 2.82", "Si73": "H78 1.49, H80 1.49, H79 1.55, Si74 2.68, In8 2.82", "Si74": "H75 1.49, H77 1.50, H76 1.50, Si73 2.68, Sb4 2.73"}, "bader_charges_e": {"Sb4": -0.45, "In8": 0.57, "Si73": 1.72, "Si74": 2.14, "sum over the atoms from the gas": -0.22}, "loewdin_charges_e": {"Sb4": 0.02, "In8": 0.15, "Si73": 0.21, "Si74": 0.4, "mean of all atoms": 0.03}, "gap_eV": {"r²SCAN+rVV10": 1.38, "HSE06-D3(BJ)": 1.7}, "dipole_e_Å": 0.07}, {"state": "the path's end", "is": "a minimum", "energy_eV": -0.66, "lengths_Å": {"Si73–In8": 2.59, "Si74–Sb4": 2.55, "Si73–Si74": 5.23}, "stiff_vibrations_per_cm": [2178, 2183, 2189, 2191, 2198, 2225], "bonded_neighbours_Å": {"Sb4": "Si74 2.55, In7 2.83, In16 2.83, In8 2.95", "In8": "Si73 2.59, Sb5 2.83, Sb20 2.84, Sb4 2.95", "Si73": "H79 1.49, H80 1.49, H78 1.49, In8 2.59", "Si74": "H76 1.48, H77 1.49, H75 1.49, Sb4 2.55"}, "bader_charges_e": {"Sb4": -0.48, "In8": 0.46, "Si73": 1.94, "Si74": 2.14, "sum over the atoms from the gas": -0.05}, "loewdin_charges_e": {"Sb4": 0.04, "In8": 0.03, "Si73": 0.29, "Si74": 0.42, "mean of all atoms": 0.03}, "gap_eV": {"r²SCAN+rVV10": 1.49, "HSE06-D3(BJ)": 1.81}, "dipole_e_Å": 0.21}]}, "structures": {"about": "Positions in Å of the reacting groups and the atoms that hold them, with the vacuum along +z. The slab is periodic in its plane, so two bonded atoms may be printed a cell apart. The minima and saddles are r²SCAN+rVV10's.", "the path's start": "Sb4 2.30 4.53 16.92; Sb5 6.92 4.54 16.93; In7 0.00 5.92 16.11; In8 4.61 5.96 16.15; In16 2.31 3.19 14.42; Sb20 4.61 8.06 14.30; Si73 4.12 7.71 19.32; Si74 4.09 5.67 20.47; H75 5.04 4.70 19.86; H76 4.50 5.93 21.88; H77 2.72 5.10 20.46; H78 5.15 8.63 19.86; H79 4.49 7.52 17.87; H80 2.79 8.36 19.33", "the saddle": "Sb4 2.37 4.85 16.59; Sb5 6.97 4.54 16.97; In7 -0.13 6.00 16.07; In8 4.83 6.23 16.35; In16 2.22 3.09 14.36; Sb20 4.67 8.10 14.29; Si73 4.01 6.91 18.96; Si74 3.10 4.40 19.19; H75 4.43 3.74 19.12; H76 2.88 5.06 20.52; H77 2.11 3.28 19.31; H78 4.91 6.96 20.14; H79 4.71 7.91 18.00; H80 2.75 7.66 19.22", "the path's end": "Sb4 2.36 4.89 16.42; Sb5 6.89 4.53 16.98; In7 -0.23 5.99 16.09; In8 4.84 6.46 16.76; In16 2.33 3.12 14.21; Sb20 4.63 7.99 14.38; Si73 4.21 7.75 18.92; Si74 2.08 3.04 18.15; H75 3.24 2.11 18.02; H76 2.03 3.57 19.53; H77 0.84 2.27 17.87; H78 4.62 6.96 20.12; H79 4.84 9.09 19.02; H80 2.73 7.93 18.99"}, "run_times": ["relaxations with the learned potential PET-MAD and D3(BJ) (72 atoms): 26 s on 8 vCPUs (AMD EPYC).", "search for the step's paths with the learned potential PET-MAD and D3(BJ) (80 atoms): 1,192 s on 16 vCPUs (AMD EPYC).", "r²SCAN+rVV10 relaxation in our DFT code, with the learned potential PET-MAD choosing the steps, 4 runs (72 to 80 atoms): 88 to 465 s each on 16 vCPUs (AMD EPYC, Intel Xeon).", "r²SCAN+rVV10 single point in our DFT code, with a search for lower electronic states, 7 runs (72 to 80 atoms): 149 to 514 s each on 16 vCPUs (AMD EPYC, Intel Xeon).", "r²SCAN+rVV10 relaxation of a molecule in our DFT code, with the learned potential PET-MAD choosing the steps (8 atoms): 16 s on 8 vCPUs (AMD EPYC).", "r²SCAN+rVV10 single point of a molecule in our DFT code, with a search for lower electronic states (8 atoms): 25 s on 8 vCPUs (AMD EPYC).", "r²SCAN+rVV10 search for saddles and their ends in our DFT code, with the learned potential PET-MAD choosing the steps (80 atoms): 2,526 s on 16 vCPUs (AMD EPYC).", "rev-vdW-DF2 single point of a molecule in our DFT code, with a search for lower electronic states (8 atoms): 11 s on 8 vCPUs (AMD EPYC).", "RPBE single point of a molecule in our DFT code, with a search for lower electronic states (8 atoms): 6 s on 8 vCPUs (AMD EPYC).", "HSE06-D3(BJ) single point of a molecule in our DFT code, with a search for lower electronic states (8 atoms): 13 s on 8 vCPUs (AMD EPYC).", "ωB97M-V single point of a molecule in our DFT code, with a search for lower electronic states (8 atoms): 54 s on 8 vCPUs (AMD EPYC).", "rev-vdW-DF2 single point in our DFT code, with a search for lower electronic states (72 atoms): 177 s on 16 vCPUs (Intel Xeon).", "RPBE single point in our DFT code, with a search for lower electronic states (72 atoms): 258 s on 16 vCPUs (Intel Xeon).", "HSE06-D3(BJ) single point in our DFT code, with a search for lower electronic states (72 atoms): 28 s on one H100.", "ωB97M-V single point in our DFT code, with a search for lower electronic states (72 atoms): 90 s on one H100.", "rev-vdW-DF2 single points on 3 structures in our DFT code, with a search for lower electronic states (80 atoms): 262 s on 16 vCPUs (AMD EPYC).", "RPBE single points on 3 structures in our DFT code, with a search for lower electronic states (80 atoms): 293 s on 16 vCPUs (AMD EPYC).", "HSE06-D3(BJ) single points on 3 structures in our DFT code, with a search for lower electronic states (80 atoms): 79 s on one H100.", "ωB97M-V single points on 3 structures in our DFT code, with a search for lower electronic states (80 atoms): 314 s on one H100.", "r²SCAN+rVV10 force constants by finite differences in our DFT code, 4 runs (72 to 80 atoms): 1,017 to 4,353 s each on 16 vCPUs (AMD EPYC, Intel Xeon).", "r²SCAN+rVV10 force constants by finite differences in our DFT code (8 atoms): 80 s on 8 vCPUs (AMD EPYC)."]}